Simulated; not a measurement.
{"material": "amorphous SiO₂/largely crystalline HfO₂ with an oxide layer of 50% Nd and 50% Sc, at 3.6×10¹⁴ cations/cm²", "family": "thinner and thicker dipole layers between amorphous silica and largely crystalline hafnia", "design": {"dopant": "Sc", "codopant": "Nd", "share": 50, "cations": 4}, "added_cations_1e14_per_cm2": {"Nd": 1.81, "Sc": 1.81}, "method": "Learned potentials made this structure. NEP89 quenched the two films, and PET-MAD relaxed them, and then, with every mass set to 25 u, melted the middle of the stack at 5000 K, held it at 3200 K for 4.5 ps, cooled it to 1400 K in 9 ps and then to 100 K, and relaxed it. r²SCAN in our DFT code at 500 eV (PAW, Γ point, dipole correction) then relaxed it for up to 12 steps, towards 0.12 eV/Å. Atoms tagged 0 stayed where the potentials put them, and those tagged 2 moved as one body. The undoped stacks' and crystalline oxides' values were calculated beforehand in our DFT code, with the same PAW files. A threshold shift is the vacuum step of a blank, which is the same stack with a layer of HfO₂, less this stack's. The learned potential is poor for open 4f shells, so it melted La in place of Nd, and only the DFT relaxation tells the two apart. There Nd is trivalent, with its 4f electrons held in the core, so their levels are left out of the gap. The blank's layer has as many cations as this one. What HSE06 adds to the blank is taken from a blank with eight. No cell was tested for whether bonds still join the silica to the hafnia.", "check_against_measurements": "At this dose the method failed its check. With La, Al and Y, mean shifts from the blank were 0.165 V off, where predicting no shift gives 0.166, though the three came out in the measured order. From the stack with no layer, which wasn't the check's zero, they were 0.05 V off. The measured values were interpolated or scaled from other doses, and the other elements and quantities are unchecked at this one. No measured shift was compared for Nd. Measured with Sc alone, in other stacks: −0.05 V for a whole film of its oxide, with fixed charge taken out (Adachi et al., ECS Transactions 11(4), 157, 2007).", "limits": "There is no silicon channel, gate metal or fixed charge, and the layer was put at the interface by hand. The potentials have no explicit long-range electrostatics. PET-MAD's energies favour large dipoles more than r²SCAN's do, so it probably exaggerates differences between layers. The slab's free faces can set its gap. The melt's height is fixed by an assumed volume for each oxide, which the added thickness mostly repeats.", "note": "This is one small glass. Its step scatters from glass to glass by 0.6 to 1.2 V, depending on the layer, so only the mean of many is a prediction. A state's shares are as our DFT code divides it among the atoms, and another division would give other shares.", "caution": "Some of these results are doubtful; see the notes after them.", "zero_of_the_shifts": "The blank only adds HfO₂ to HfO₂, which should shift nothing, yet its vacuum step lies 0.21 ± 0.05 V from that of the stack with no layer, for an unknown cause. So the zero of these shifts is unsure by about that much, and those from the blank were mostly more negative than the measured ones.", "threshold_shift_of_all_cells_V": {"mean": -0.239, "standard_error": 0.07, "cells": 127, "mean_from_the_stack_with_no_layer": -0.028}, "r2SCAN": {"vacuum_step_hafnia_less_silica_eV": -0.18, "slab_gap_eV": 4.244, "highest_filled_state_shares": {"O": 0.95, "Si": 0.0, "Hf": 0.04, "Sc": 0.0, "Nd": 0.0}, "lowest_empty_state_shares": {"O": 0.56, "Si": 0.07, "Hf": 0.12, "Sc": 0.05, "Nd": 0.19}, "threshold_shift_V": -0.808, "largest_force_left_eV_per_angstrom": 0.063, "dopants": {"Nd": {"effective_coordination_number": 4.22, "oxygen_bond_angstrom": 2.274, "share_of_its_oxygens_on_Si": 0.33, "share_of_its_oxygens_on_Hf": 0.67}, "Sc": {"effective_coordination_number": 4.85, "oxygen_bond_angstrom": 2.077, "share_of_its_oxygens_on_Si": 0.12, "share_of_its_oxygens_on_Hf": 0.75}}, "Si_O_Si_bridges": 46, "oxygens_on_one_Si": 4, "O_O_bonds": 0}, "structure_from_the_learned_potentials": {"cell_angstrom": [10.5, 10.5, 28.0], "elements": "O O O O O O Si O O O O Si O Si O O O O O O Si Si O O O Si O O Si Si O O Si O O O Si Si O O O Si O Si O Si O O O O O Si Si Si O O Si Si O Si O Si O Si O O O Si O O O Si O O O Hf O O O Hf Hf Hf O O O Hf Hf O O O O O O O O O O O Hf O O Hf O Hf O Hf O O Hf Hf O O Hf O O Hf Hf Hf O O O O O Hf Hf Hf O O O O O O Hf O O O Hf Hf O O Hf Hf O O Sc O Nd O O O O Sc Nd O", "tags": "1000110101101101010001000110101111010011010010111001100011011011001000101211222212112122121222211111122121122121211221122221211112122112111222121111111111", "positions_angstrom": [[10.346, 5.227, 12.507], [0.661, 9.747, 8.311], [6.392, 0.08, 6.046], [7.056, 6.276, 7.936], [9.24, 1.129, 12.032], [6.543, 4.431, 9.757], [3.548, 4.322, 8.558], [1.313, 0.789, 13.116], [1.014, 5.761, 5.688], [2.255, 8.765, 10.429], [6.239, 7.696, 13.286], [2.032, 4.522, 5.987], [7.155, 5.482, 12.138], [6.361, 9.313, 10.122], [0.21, 8.219, 6.193], [8.642, 2.036, 9.599], [8.786, 9.761, 7.036], [3.63, 5.402, 9.737], [6.623, 9.384, 8.46], [3.448, 2.837, 9.205], [7.683, 5.137, 8.867], [3.502, 8.626, 11.499], [4.848, 4.446, 7.588], [6.923, 8.059, 6.11], [3.56, 4.6, 5.335], [10.322, 6.023, 9.616], [4.912, 4.447, 11.858], [0.083, 6.417, 8.099], [1.67, 10.003, 9.571], [8.781, 2.547, 8.06], [7.03, 7.937, 10.727], [2.39, 4.797, 12.006], [2.231, 10.238, 14.077], [3.005, 9.314, 12.893], [0.452, 0.403, 5.932], [0.59, 2.844, 11.92], [10.4, 6.648, 6.489], [6.131, 1.59, 6.613], [0.637, 4.673, 10.022], [0.682, 7.604, 13.388], [1.228, 3.154, 5.538], [0.901, 4.369, 11.596], [7.602, 1.926, 7.172], [0.953, 1.858, 6.499], [0.189, 7.137, 10.732], [5.069, 4.354, 5.982], [8.748, 5.774, 9.885], [4.834, 9.276, 10.742], [7.091, 2.74, 11.618], [2.431, 1.623, 7.108], [10.278, 2.245, 7.553], [0.402, 1.237, 11.876], [7.987, 1.497, 10.988], [3.51, 1.493, 8.301], [5.62, 2.829, 5.661], [5.017, 1.381, 7.767], [7.224, 7.161, 12.168], [6.459, 4.229, 11.358], [8.871, 6.285, 6.003], [3.704, 5.466, 11.356], [0.832, 0.53, 10.51], [7.275, 6.494, 6.344], [7.473, 3.239, 14.431], [10.315, 6.883, 12.303], [2.263, 4.556, 7.599], [8.531, 4.134, 7.928], [7.097, 0.166, 10.725], [10.399, 9.663, 6.865], [6.222, 5.468, 5.589], [3.064, 0.186, 9.11], [3.819, 7.028, 11.731], [7.186, 9.444, 6.925], [0.484, 1.379, 18.922], [4.121, 10.23, 22.653], [2.317, 4.281, 16.91], [9.388, 8.131, 18.588], [9.357, 2.584, 20.651], [7.617, 7.79, 22.607], [7.623, 10.233, 22.655], [5.868, 3.831, 22.235], [5.916, 2.768, 18.405], [7.62, 1.173, 21.13], [9.551, 6.819, 16.995], [5.95, 6.785, 17.217], [4.119, 2.537, 22.602], [0.733, 0.087, 17.281], [4.123, 6.417, 21.129], [9.37, 0.053, 20.841], [2.293, 6.742, 17.062], [4.118, 4.98, 22.661], [5.54, 9.297, 16.736], [2.363, 2.577, 20.65], [0.623, 4.977, 22.665], [9.365, 7.831, 20.65], [5.872, 0.054, 20.838], [4.119, 1.476, 18.878], [9.506, 4.253, 16.763], [7.487, 6.148, 15.286], [2.436, 2.862, 18.483], [7.792, 6.674, 19.0], [9.225, 1.53, 16.707], [5.873, 9.082, 22.227], [5.866, 2.581, 20.647], [4.06, 5.528, 17.125], [7.618, 4.982, 22.665], [9.332, 2.714, 18.467], [4.63, 5.972, 15.204], [0.613, 2.535, 22.606], [9.367, 3.832, 22.24], [5.734, 8.197, 18.599], [5.872, 5.302, 20.845], [7.526, 9.206, 18.532], [7.62, 6.42, 21.135], [4.087, 6.709, 18.949], [9.485, 9.528, 17.032], [2.374, 9.079, 22.228], [0.624, 6.414, 21.133], [7.511, 10.499, 16.96], [6.009, 4.25, 16.728], [2.379, 7.826, 20.643], [7.613, 2.539, 22.608], [4.127, 7.788, 22.601], [9.372, 5.305, 20.853], [2.408, 8.102, 18.576], [4.12, 1.168, 21.128], [0.683, 5.414, 17.465], [0.643, 9.197, 18.838], [2.387, 9.468, 17.099], [0.599, 3.913, 18.793], [0.629, 7.785, 22.6], [7.666, 3.944, 18.621], [2.372, 5.299, 20.843], [9.371, 9.084, 22.233], [3.459, 0.224, 15.007], [0.6, 6.67, 19.049], [0.621, 10.226, 22.658], [7.704, 5.532, 17.308], [4.011, 0.219, 17.046], [2.259, 1.524, 17.02], [2.368, 0.051, 20.839], [0.619, 1.167, 21.132], [2.369, 3.831, 22.235], [0.931, 9.889, 15.078], [5.873, 7.83, 20.643], [6.181, 4.755, 14.738], [4.212, 3.969, 18.535], [9.42, 2.9, 14.78], [5.897, 1.358, 16.928], [8.787, 7.416, 12.609], [7.661, 1.421, 18.922], [4.104, 9.314, 18.813], [6.065, 7.789, 15.272], [9.634, 8.294, 14.971], [7.588, 9.348, 15.293]]}, "structure_after_r2SCAN": {"cell_angstrom": [10.5, 10.5, 28.0], "elements": "O O O O O O Si O O O O Si O Si O O O O O O Si Si O O O Si O O Si Si O O Si O O O Si Si O O O Si O Si O Si O O O O O Si Si Si O O Si Si O Si O Si O Si O O O Si O O O Si O O O Hf O O O Hf Hf Hf O O O Hf Hf O O O O O O O O O O O Hf O O Hf O Hf O Hf O O Hf Hf O O Hf O O Hf Hf Hf O O O O O Hf Hf Hf O O O O O O Hf O O O Hf Hf O O Hf Hf O O Sc O Nd O O O O Sc Nd O", "tags": "1000110101101101010001000110101111010011010010111001100011011011001000101211222212112122121222211111122121122121211221122221211112122112111222121111111111", "positions_angstrom": [[10.378, 5.202, 12.485], [0.661, 9.747, 8.311], [6.392, 0.08, 6.046], [7.056, 6.276, 7.936], [9.267, 1.106, 12.006], [6.54, 4.443, 9.751], [3.548, 4.322, 8.558], [1.442, 0.856, 12.998], [1.014, 5.761, 5.688], [2.29, 8.72, 10.364], [6.294, 7.833, 13.087], [2.032, 4.522, 5.987], [7.183, 5.523, 12.098], [6.408, 9.296, 10.101], [0.21, 8.219, 6.193], [8.663, 2.018, 9.588], [8.786, 9.761, 7.036], [3.644, 5.395, 9.736], [6.623, 9.384, 8.46], [3.448, 2.837, 9.205], [7.683, 5.137, 8.867], [3.548, 8.59, 11.429], [4.848, 4.446, 7.588], [6.923, 8.059, 6.11], [3.56, 4.6, 5.335], [10.341, 5.996, 9.607], [4.955, 4.449, 11.86], [0.083, 6.417, 8.099], [1.683, 9.978, 9.557], [8.781, 2.547, 8.06], [7.146, 7.926, 10.607], [2.421, 4.738, 11.985], [2.38, 10.315, 13.942], [3.072, 9.33, 12.784], [0.452, 0.403, 5.932], [0.538, 2.849, 11.891], [10.4, 6.648, 6.489], [6.131, 1.59, 6.613], [0.664, 4.643, 9.986], [0.785, 7.542, 13.356], [1.228, 3.154, 5.538], [0.927, 4.35, 11.559], [7.602, 1.926, 7.172], [0.953, 1.858, 6.499], [0.251, 7.097, 10.711], [5.069, 4.354, 5.982], [8.769, 5.748, 9.883], [4.878, 9.212, 10.666], [7.112, 2.732, 11.566], [2.431, 1.623, 7.108], [10.278, 2.245, 7.553], [0.423, 1.233, 11.832], [8.004, 1.48, 10.978], [3.51, 1.493, 8.301], [5.62, 2.829, 5.661], [5.017, 1.381, 7.767], [7.315, 7.204, 12.071], [6.497, 4.228, 11.353], [8.871, 6.285, 6.003], [3.734, 5.442, 11.357], [0.827, 0.505, 10.475], [7.275, 6.494, 6.344], [7.617, 3.469, 14.153], [10.382, 6.863, 12.285], [2.263, 4.556, 7.599], [8.531, 4.134, 7.928], [7.116, 0.152, 10.719], [10.399, 9.663, 6.865], [6.222, 5.468, 5.589], [3.064, 0.186, 9.11], [3.831, 7.002, 11.715], [7.186, 9.444, 6.925], [0.701, 1.554, 18.652], [4.355, 10.391, 22.378], [2.561, 4.457, 16.654], [9.598, 8.314, 18.338], [9.592, 2.744, 20.376], [7.851, 7.95, 22.332], [7.857, 10.393, 22.38], [6.102, 3.992, 21.96], [6.145, 2.961, 18.135], [7.854, 1.333, 20.855], [9.774, 7.017, 16.727], [6.181, 6.982, 16.97], [4.353, 2.698, 22.327], [0.952, 0.242, 17.037], [4.358, 6.578, 20.854], [9.604, 0.214, 20.566], [2.527, 6.924, 16.787], [4.352, 5.141, 22.386], [5.744, 9.496, 16.507], [2.598, 2.738, 20.375], [0.858, 5.138, 22.39], [9.599, 7.992, 20.374], [6.106, 0.215, 20.563], [4.341, 1.655, 18.605], [9.736, 4.463, 16.448], [7.706, 6.387, 15.038], [2.657, 3.042, 18.217], [8.036, 6.838, 18.73], [9.449, 1.724, 16.404], [6.107, 9.243, 21.952], [6.1, 2.741, 20.372], [4.291, 5.701, 16.876], [7.852, 5.142, 22.39], [9.566, 2.883, 18.192], [4.83, 6.175, 14.97], [0.848, 2.696, 22.33], [9.601, 3.992, 21.964], [5.94, 8.389, 18.356], [6.106, 5.462, 20.57], [7.733, 9.377, 18.284], [7.854, 6.581, 20.86], [4.317, 6.885, 18.678], [9.672, 9.728, 16.805], [2.608, 9.24, 21.953], [0.858, 6.575, 20.857], [7.721, 10.683, 16.719], [6.225, 4.455, 16.487], [2.614, 7.987, 20.368], [7.847, 2.699, 22.333], [4.361, 7.948, 22.326], [9.606, 5.465, 20.578], [2.627, 8.266, 18.313], [4.354, 1.329, 20.852], [0.923, 5.598, 17.177], [0.863, 9.363, 18.577], [2.626, 9.652, 16.869], [0.813, 4.097, 18.497], [0.863, 7.946, 22.324], [7.912, 4.115, 18.334], [2.606, 5.46, 20.567], [9.605, 9.244, 21.958], [3.63, 0.376, 14.776], [0.834, 6.836, 18.766], [0.856, 10.387, 22.383], [7.918, 5.72, 17.043], [4.23, 0.407, 16.826], [2.464, 1.705, 16.762], [2.602, 0.212, 20.564], [0.853, 1.328, 20.857], [2.604, 3.991, 21.96], [1.094, 9.942, 14.921], [6.107, 7.99, 20.368], [6.393, 4.978, 14.478], [4.442, 4.142, 18.286], [9.599, 3.134, 14.552], [6.121, 1.556, 16.666], [8.87, 7.446, 12.543], [7.906, 1.585, 18.633], [4.317, 9.502, 18.589], [6.233, 7.99, 15.072], [9.755, 8.428, 14.833], [7.769, 9.525, 15.046]]}, "notes_on_the_results": {"known_limit": "Where our DFT code holds a lanthanide's 4f shell in the core, it uses pslibrary's PAW files with an added f projector. That projector was set by agreement with VASP, so a repeat in VASP isn't wholly independent. "}, "run_times": ["melt and quench of 2 cells with the learned potential PET-MAD, 64 runs (154 atoms): 2,997 to 4,966 s each on 4 vCPUs (AMD EPYC, Intel Xeon).", "r²SCAN relaxation in our DFT code, 128 runs (154 atoms): 98 to 805 s each on 16 vCPUs (AMD EPYC, Intel Xeon).", "HSE06 single point in our DFT code, 4 runs (154 atoms): 372 to 585 s each on 16 vCPUs (AMD EPYC)."]}